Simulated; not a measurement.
{"formula": "ZrO2", "space_group": "P4_2/mnm", "property": "band gap", "method": {"name": "HSE06, without phonons or spin–orbit coupling, but for the values that name the coupling", "program": "dft", "known_error": "In our tests on crystals other than halides to which it gave 4 to 6 eV, HSE06 missed 14 measured band gaps by 0.4 eV on average, nearly always too narrow, and 28 edges of absorption by as much, either way."}, "structure": {"cell": {"a": 4.868, "c": 3.257}, "sites": [["Zr", "2a", 0, 0, 0], ["O", "4f", 0.3057, 0.3057, 0]], "relaxed_in": "r²SCAN", "starting_structure": "a calculated one from the Open Quantum Materials Database"}, "values": {"band_gap_eV": 5.21, "gap_type": "indirect, but nearly direct", "valence_top_at": "Γ", "conduction_bottom_at": "R", "least_direct_gap_eV": 5.23, "least_direct_gap_at": "Γ", "band_gap_with_spin_orbit_eV": 5.21}, "measured": ["Measured on ZrO2 (phase not stated): band gap 5.6 eV.", "Measured on ZrO2 (phase not stated): band gap 5.8 eV (gate oxide).", "Measured on ZrO2 (phase not stated): band gap 6.0 eV (298 K).", "Measured on ZrO2 (monoclinic, P21/c): smallest direct gap 5.3 eV (electron energy loss spectroscopy)."], "ground_state": {"method": "r²SCAN", "program": "dft", "energy_above_hull_meV_per_atom": 62, "band_gap_eV": 4.13, "magnetic_order": "none"}, "notes_on_the_results": {"notes": ["Spin–orbit coupling doesn't change the gap in r²SCAN on this structure, and so is taken not to change HSE06's.", "The remaining notes are on the crystal's structure and ground state.", "The crystal lies 62 meV per atom above another structure of this formula, a measured one (COD 2300296) in space group P2_1/c."]}, "run_times": {"this_property": ["HSE06 single point with band energies (6 atoms, 64 k-points, bands at 1 k-point): 6 s on 16 vCPUs (AMD EPYC).", "r²SCAN+SOC single point with band energies (6 atoms, 175 k-points, with a search for the band edges over many further k-points): 4 s on 16 vCPUs (AMD EPYC).", "Together these used 2.7 vCPU-minutes.", "Of these, the runs added for a study of the band edges with spin–orbit coupling (methods run: r²SCAN+SOC) used 64 vCPU-seconds.", "A calculation may also rest on runs that weren't added for it."]}}